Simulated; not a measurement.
{"formula": "Rb2PaI5Br", "space_group": "I4mm", "property": "band gap", "method": {"name": "HSE06, without phonons or spin–orbit coupling", "program": "dft", "known_error": "We have no test on such magnets, and in our tests on four magnetic dioxides of actinides HSE06 missed the measured gap by 0.3 eV on average."}, "notes": ["Whether the gap is direct is judged in the zone of the magnetic cell, which is twice as large as the crystal's primitive cell and folds its bands.", "Spin–orbit coupling, which is left out, splits a partly filled f shell, and may change this gap markedly.", "The remaining notes are on the crystal's structure and ground state.", "Few compounds of Pa have been made, so a missing competing phase is likelier than usual.", "A partly filled 5f shell has several states in r²SCAN, and a calculation can end in one that is up to 0.1 eV per atom above the lowest, with another gap and another ranking of the magnetic orders.", "r²SCAN puts the filled 5f levels of protactinium too high and the empty ones too low, so the real gap may be much wider than r²SCAN's, as it was by 1.5 to 2 eV in our tests of three dioxides.", "r²SCAN+rVV10 can choose the wrong magnetic order, or give one to a crystal that really has none."], "caution": "The crystal's structure or ground state is in some doubt; see the notes after the results.", "values": {"band_gap_eV": 3.23, "gap_type": "direct", "least_direct_gap_eV": 3.23, "band_gap_with_spin_orbit_eV": null}, "structure": {"cell": {"a": 8.367, "c": 11.305}, "sites": [["Rb", "4b", 0, 0.5, 0], ["Pa", "2a", 0, 0, 0.2541], ["I", "2a", 0, 0, 0.9889], ["I", "8c", 0.2444, 0.2444, 0.7472], ["Br", "2a", 0, 0, 0.4987]], "relaxed_in": "r²SCAN+rVV10", "starting_structure": "a calculated one from the Alexandria database"}, "ground_state": {"method": "r²SCAN+rVV10", "program": "dft", "energy_above_hull_meV_per_atom": 25, "band_gap_eV": 1.17, "band_gap_with_spin_orbit_eV": 0.97, "magnetic_order": "antiferromagnetic"}, "notes_on_the_results": {"notes": ["HSE06 with spin–orbit coupling isn't set up here for magnets. The change that the coupling makes in r²SCAN+rVV10 would leave a gap of 3.03 eV, but what it does to this partly filled shell there needn't hold in HSE06.", "The remaining notes are on the crystal's structure and ground state.", "The ground state's moments on protactinium are the spins alone, without the orbital moments that spin–orbit coupling brings. The real moments on protactinium, and their order, may be quite different, or they may vanish.", "The spins lie 8.2 Å or more apart and hardly couple, so they would be paramagnetic at all but the lowest temperatures."]}, "run_times": {"this_property": ["HSE06 single point with band energies, 2 runs (18 atoms, 8 k-points, bands at 3 k-points, spin-polarised): 4.6 to 7.0 min each on 32 vCPUs (Intel Xeon).", "PBEsol+U single point, 2 runs (18 atoms, 4 k-points, spin-polarised): 21 to 26 s each on 4 vCPUs (Intel Xeon).", "PBEsol+U search for the lowest filling of the orbitals (18 atoms, 4 k-points, spin-polarised, light settings): 20 s on 4 vCPUs (Intel Xeon).", "Together these used 6.3 vCPU-hours."]}}